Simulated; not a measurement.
{"step": "CH3NH2* → CH2NH2* + H*", "face": "NiSi₂(111)", "about": "Part of a network of reactions for the thermal atomic layer deposition of NiSi2 on itself. The slab was cut from the crystal at rev-vdW-DF2's lattice (a = 5.437 Å), and is 10.9 Å thick, with its lowest 50% of atoms held and Si outermost. In rev-vdW-DF2 it had the lowest surface energy of 18 endings of 9 low-index faces that aren't polar, each in its smallest cell, at chemical potentials midway between those of the film's equilibria with its two neighbouring solids. In rev-vdW-DF2's tests of this slab with Cl, CO and an adatom, a finer k-mesh than the energies' moved an energy of adsorption by up to 0.02 eV (2.5%), a wider cell (where the site was the same) by 0.009 eV (1.1%), and more held layers by 0.01 eV (1.2%), where the percentages are of those energies' mean size.", "method": "Plane-wave PAW DFT in our DFT code. rev-vdW-DF2 made the structures and vibrations, from starts that learned potentials proposed, and r²SCAN+rVV10, optB88-vdW and RPBE are single points on those structures. optB88-vdW is close kin to rev-vdW-DF2, so their agreement shows little, and RPBE has no dispersion, so it binds large fragments too weakly. A star marks what is adsorbed. Each fragment is alone in its cell on a clean face, where a film that grows is crowded and rough. Energies are electronic, with no zero-point energy unless they say so. The slab is Ni36Si72, with its lowest 54 atoms held, in a cell of 1.15 nm² by 27.5 Å, with a dipole correction. Its k-mesh is 2×2 shifted for structures and 3×3 shifted for energies, which are extrapolated from a Gaussian smearing of 0.2 eV. Each energy had a search for lower electronic states. rev-vdW-DF2's also tested for a magnet, and the other methods have spin only where it found one. Wavenumbers are with the slab held still, so by the reduced mass the stretch of a bond to one of its atoms is too low, by up to about half where that atom is much the lighter. Reactants and products are each at their lowest found, and apart, from runs that aren't among those timed here. Free molecules and solids were relaxed in rev-vdW-DF2 too, in cells and meshes of their own, and each method has one cutoff for them and the slab. Atoms count as bonded within 1.22 times the sum of their covalent radii plus 0.1 Å, and hollows of different stacking aren't told apart.", "search": "The learned potential PET-MAD began 18 scans and 40 guesses with the bonds half made, and refined the lowest, which it also tried at 24 other places. Another learned potential climbed from 32 copies of the lowest tops. DFT tried 3 of the lowest paths, and a lower one may exist. Moves between sites and conformers are taken to be faster than the step. One calculator jumped between all these structures, which is the likely cause of any warning on its trajectory's energy.", "known_errors": ["Against 15 barriers of small molecules on Ru, Rh, Ir and NiAl, derived from measurements (three are those of functionals that match molecular beams, one of them RPBE), the mean absolute error was 0.41 eV (46% of the mean size) in rev-vdW-DF2, 0.50 (55%) in r²SCAN+rVV10, 0.35 (39%) in optB88-vdW and 0.16 (18%) in RPBE. On average rev-vdW-DF2 put the 7 from the gas 0.56 eV (77%) too low, the 5 splittings on the surface 0.29 eV (31%) too low and the 3 recombinations 0.28 eV (22%) too high. In rev-vdW-DF2, 29 differences between them of over 0.2 eV (0.87 on average) were 58% off, and 86% had the right sign. So rev-vdW-DF2 missed our pass mark (0.2 eV and 25%, with differences under 50% off and 85% right in sign). RPBE met it. Trends between faces are barely tested. No measured case had a halogen, a precursor or a large ligand, or was on Mo or a silicide.", "A random 162 steps were searched again on PET-MAD alone, about three times as hard and from another seed. In rev-vdW-DF2 its top was over 0.1 eV lower (about 14% of a typical barrier) in 24, and that much higher in 11. Only 10 of the lower ones were converged saddles that lead to the products, and those were at most 0.5 eV lower.", "As a test of the program alone, VASP made r²SCAN+rVV10 single points on the same structures for 1099 steps of smaller fragments without spin. Its barriers differed from our DFT code's by a mean 0.004 eV (0.6% of their mean size), and by at most 0.03."], "outcome": "The top is a saddle that was converged on DFT's forces, with a negative curvature along its mode. DFT relaxations from its two sides gave the structures before and after it. Those could stop at 0.05 eV/Å, so either may be a shelf and no true minimum.", "top_above_the_reactants_eV": {"rev-vdW-DF2": 2.02, "r²SCAN+rVV10": 2.21, "optB88-vdW": 1.99, "RPBE": 2.04, "range": "0.22 eV, 11% of their mean size (0.22 eV without RPBE)"}, "top_above_the_free_molecule_eV": {"rev-vdW-DF2": 0.94, "r²SCAN+rVV10": 0.95, "optB88-vdW": 0.92, "RPBE": 1.54, "range": "0.62 eV, 57% of their mean size (0.03 eV without RPBE)", "signs": "agree"}, "reaction_energy_eV": {"rev-vdW-DF2": 0.32, "r²SCAN+rVV10": 0.27, "optB88-vdW": 0.26, "RPBE": 0.28, "range": "0.06 eV, 21% of their mean size (0.06 eV without RPBE)", "signs": "agree"}, "rates": {"about": "By transition-state theory, at kT/h over the highest in free energy of the top and the two sides, with no tunnelling, diffusion or count of equivalent paths. Where two fragments meet, a constant is per site, and is to be multiplied by both coverages. The adsorbate's atoms vibrate harmonically on a rigid slab, with imaginary modes and those under 50 cm⁻¹ raised to that, which understates the entropy of what is loosely bound.", "°C": [200, 300, 400], "forward": {"rev-vdW-DF2_zero_point_change_to_the_top_eV": -0.2, "rev-vdW-DF2_prefactor_over_the_top_at_300_°C_per_s": "8.8e+12", "log10_rate_constant_per_s": {"rev-vdW-DF2": [-6.6, -3.1, -0.6], "r²SCAN+rVV10": [-8.6, -4.7, -2.0], "optB88-vdW": [-6.3, -2.8, -0.4], "RPBE": [-6.7, -3.2, -0.7], "range": [2.3, 1.9, 1.6], "range_without_RPBE": [2.3, 1.9, 1.6]}}, "backward": {"rev-vdW-DF2_zero_point_change_to_the_top_eV": -0.04, "rev-vdW-DF2_prefactor_over_the_top_at_300_°C_per_s": "1.8e+13", "log10_rate_constant_per_s": {"rev-vdW-DF2": [-4.5, -1.4, 0.8], "r²SCAN+rVV10": [-7.0, -3.4, -0.9], "optB88-vdW": [-4.8, -1.6, 0.7], "RPBE": [-5.1, -1.8, 0.5], "range": [2.5, 2.0, 1.7], "range_without_RPBE": [2.5, 2.0, 1.7]}}, "from_the_gas": {"about": "Of an ideal gas that is trapped at every collision, and then either leaves or takes this step, on 15 sites a nm².", "collisions_per_site_and_s_at_10_Pa": [14000.0, 13000.0, 12000.0], "log10_chance_per_collision": {"rev-vdW-DF2": [-12.6, -10.9, -9.6], "r²SCAN+rVV10": [-12.6, -10.9, -9.6], "optB88-vdW": [-12.3, -10.7, -9.4], "RPBE": [-18.9, -16.1, -14.1], "range": [6.6, 5.4, 4.7], "range_without_RPBE": [0.3, 0.2, 0.2]}}}, "in_rev-vdW-DF2": {"apart": {"CH3NH2*": "N to 1 Si", "CH2NH2*": "C to 1 Si", "H*": "H to 1 Si"}, "along_the_path": {"before": {"eV_against_the_top_on_the_structures_mesh": -1.19, "parting_C1–H2_Å": 1.12, "bonded": "no bond to the slab"}, "top": {"eV_against_the_top_on_the_structures_mesh": 0.0, "parting_C1–H2_Å": 2.49, "bonded": "H to 1 Si"}, "after": {"eV_against_the_top_on_the_structures_mesh": -0.94, "parting_C1–H2_Å": 2.41, "bonded": "C to 1 Si; H to 1 Ni and 1 Si"}}, "at_the_top": {"bonds_to_the_slab_Å": {"H2–Si(s)": [1.52]}, "own_bonds_Å": {"C1–H3": 1.09, "C1–H4": 1.09, "C1–N5": 1.33, "N5–H6": 1.03, "N5–H7": 1.02}, "bader_charge_e": -0.23, "bader_charges_e": {"C1": 0.48, "H2": -0.6, "H3": 0.09, "H4": 0.09, "N5": -1.12, "H6": 0.41, "H7": 0.41}, "work_function_eV": {"clean": 4.74, "with_it": 3.97}, "largest_move_of_a_slab_atom_Å": 0.08, "wavenumbers_cm-1": "152i 63 78 100 189 331 466 491 633 746 799 945 1291 1299 1453 1591 1922 3075 3196 3270 3424", "structure_Å": "C1 0.00 0.00 2.56; H2 -1.88 1.07 1.31; H3 0.25 1.06 2.52; H4 -0.98 -0.32 2.90; N5 0.99 -0.88 2.57; H6 1.91 -0.61 2.19; H7 0.80 -1.88 2.55; Si(s) -1.12 0.58 0.08"}}, "notes": ["No barrier was sought between the gas and its adsorbed state."], "run_times": ["a search for a fragment's poses with the learned potential PET-MAD (115 atoms): 350 s on 16 vCPUs (AMD EPYC).", "a search for a step's saddles with the learned potential PET-MAD (115 atoms): 5,235 s on 16 vCPUs (Intel Xeon).", "rev-vdW-DF2 search for a saddle and its ends in our DFT code, with the learned potential PET-MAD choosing the steps, 2 runs (115 atoms): 186 to 1,118 s each on 16 vCPUs (AMD EPYC).", "rev-vdW-DF2 relaxation of a slab in our DFT code (108 atoms): 33 s on 16 vCPUs (AMD EPYC).", "rev-vdW-DF2 single point on a slab in our DFT code, with a search for lower electronic states, 3 runs (108 to 115 atoms): 26 to 312 s each on 16 vCPUs (AMD EPYC).", "r²SCAN+rVV10 single point on a slab in our DFT code, with a search for lower electronic states, 2 runs (108 to 115 atoms): 128 to 547 s each on 16 vCPUs (AMD EPYC, Intel Xeon).", "optB88-vdW single point on a slab in our DFT code, with a search for lower electronic states, 2 runs (108 to 115 atoms): 47 to 61 s each on 16 vCPUs (AMD EPYC).", "RPBE single point on a slab in our DFT code, with a search for lower electronic states, 2 runs (108 to 115 atoms): 43 to 45 s each on 16 vCPUs (AMD EPYC).", "searches for saddles and their ends with a learned potential, and not DFT (115 atoms): 28 s on one shared H100.", "rev-vdW-DF2 force constants of an adsorbate by finite differences in our DFT code, 2 runs (115 atoms): 263 to 1,130 s each on 16 vCPUs (AMD EPYC, Intel Xeon)."]}